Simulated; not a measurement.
{"formula": "La3Rh2Cu4", "space_group": "C2/m", "property": "optical response and colour of a metal", "method": {"name": "r²SCAN", "program": "dft", "known_error": "In our tests on 21 metals, its reflectance near 633 nm missed the measured one by 4 percentage points in the median, but by 19 to 28 in copper, TiN and AuAl₂, and in an earlier test by 38 in VN."}, "notes": ["The spectrum is that of independent particles, without local fields or spin–orbit coupling. The free electrons' damping isn't calculated, but taken as 0.1 eV. The transitions between bands are smeared by 0.1 eV, and their lifetimes, which would smooth peaks and dips, are left out.", "A reflectance is a flat surface's at normal incidence, and the colour is that of its mirror reflection in daylight. They and ε are means over polarisations. The film is free-standing and has that mean ε, and the sunlight is AM1.5G. The sphere is far smaller than the wavelength, and a value for a range is a mean over photon energy.", "r²SCAN puts the filled d bands of Cu too high, so any transitions from them begin too low, in a true metal by some tenths of an eV. r²SCAN misplaces the f levels of La, so the transitions from or to them are unreliable.", "The lowest plasmon is taken as the first energy at which ε₁ rises through zero with an ε₂ under 2, or under 5 if that zero is sharp. The strongest peak of energy loss can lie far higher. Over 8 eV ε₁ often grazes zero, so the plasmon can be many eV wide, and another zero could have counted. Its energy hasn't been tested against measurement."], "structure": {"cell": {"a": 11.045, "b": 4.2, "c": 8.455, "beta": 107.48}, "sites": [["La", "2a", 0, 0, 0], ["La", "4i", 0.3229, 0, 0.3446], ["Rh", "4i", 0.388, 0, 0.7297], ["Cu", "4i", 0.0413, 0, 0.383], ["Cu", "4i", 0.2748, 0, 0.9469]], "relaxed_in": "r²SCAN", "starting_structure": "a calculated one from the Alexandria database"}, "values": {"unscreened_plasma_energy_of_free_electrons_eV": 3.12, "least_unscreened_plasma_energy_over_polarisations_eV": 2.53, "polarisation_of_plasmon_and_onset": "in the direction in which the crystal conducts best", "lowest_plasmon_eV": 10.47, "interband_onset_eV": null, "reflectance_percent": {"450 nm": 53, "550 nm": 57, "633 nm": 55, "650 nm": 55}, "permittivity_at_633_nm": {"ε1": 2.4, "ε2": 24}, "interband_ε2": {"0.5 eV": 65, "0.75 eV": 38, "1 eV": 29, "1.25 eV": 21, "1.5 eV": 21, "2 eV": 24, "3 eV": 14, "5 eV": 5.8}, "colour_CIELAB": {"L*": 80, "a*": -1, "b*": 2, "C*": 3}, "sunlight_absorbed_by_an_opaque_piece_percent": 43, "daylight_through_a_10_nm_film_percent": 21, "width_of_hyperbolic_range_eV": 0.0, "absorption_of_a_small_sphere_in_water_um2_per_um3": {"400 to 700 nm": 14, "700 to 1350 nm": 5.5}, "mean_interband_ε2_from_800_to_2500_nm": 31}, "ground_state": {"method": "r²SCAN", "program": "dft", "energy_above_hull_meV_per_atom": 52, "magnetic_order": "none"}, "notes_on_the_results": {"notes": ["The free electrons' plasma energy is 3.12 eV (3.5 at 27° from a, 3.2 along b and 2.5 at 44° from c). The plasmon is given for light polarised in the direction in which the crystal conducts best. That polarisation's ε₁ first rises through zero at 1.38 eV, but with an ε₂ of 18 that is too damped to count as a plasmon. The lowest zero that is sharp, or has little loss, is the plasmon at 10.47 eV.", "For light polarised in the direction in which the crystal conducts best, the ε₂ of the transitions between bands is already over 1 at 0.3 eV, the lowest energy that is looked at, so no onset is given. A clear window, in which it stays under 1 just above the plasmon, is looked for only where the plasmon lies under 5 eV.", "At 633 nm, by axis, ε is −0.75 + 23i at 31° from a, 0.52 + 24i along b and 7.3 + 24i at 48° from c. Depending on the polarisation, the reflectance runs from 53 to 56%, a contrast of 3 points.", "The absorption of a small sphere of it in water has no strong, clear peak between 0.5 and 5 eV, but rises to 94 μm² per μm³ by 5 eV. The sphere's plasmon needs ε₁ near −3.5 and a small ε₂.", "From 1.90 eV to 3.08 eV, ε₁ is negative for one polarisation and positive for another, and that is the widest of several such stretches. But to count as hyperbolic it has to be larger in size than ε₂ in both, and no such range is 0.05 eV wide. Within that stretch it comes nearest at 2.12 eV, where ε is −4.0 + 24i at 26° from c and 3.5 + 22i at 44° from a."]}, "run_times": {"this_property": ["r²SCAN single point with independent-particle optics (9 atoms, 384 k-points, 173 bands, k·p interpolation between the k-points): 95 s on 16 vCPUs (AMD EPYC)."]}}